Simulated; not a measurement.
{"formula": "La2NiPtN", "space_group": "P2_1/m", "property": "relaxed structure and formation energy", "method": {"name": "r²SCAN", "program": "our DFT code", "known_error": "On compounds other than oxides and halides in our tests, it missed measured formation enthalpies by 0.06 eV per atom and volumes by 1.6% on average. Its competing phases and elements may have used any of our builds. Put on one zero, their energies agreed within 0.13 meV per atom in nine of ten, but about one magnetic run in fifty ended in another state."}, "notes": ["A learned potential took the relaxation's first steps, and DFT finished it. No distortion of lower symmetry was looked for, except any that an order of spins or orbitals brings, so the crystal may be unstable against one.", "The values with spin–orbit coupling rest on a further run, with no atom moved. All the others leave it out. In our tests on six compounds, our DFT code and VASP differed by 0.01 eV per atom on average in the coupling's effect on the formation energy.", "The hull is built from a list of measured and predicted phases of these elements, in the same method. Most of those were relaxed by a learned potential and then loosely by DFT, which in a few left the potential's cell as it was.", "In our tests the cohesive energies of 22 transition metals missed by 0.4 eV per atom on average, and a compound carries its elements' errors in proportion.", "The states at the Fermi level are averaged over about 0.1 eV.", "A label such as La1 counts that element's sites, in the structure's order.", "Our list of phases has no other structure of this formula, so none was compared."], "structure": {"cell": {"a": 6.527, "b": 3.941, "c": 8.238, "beta": 107.99}, "sites": [["La", "2e", 0.1955, 0.25, 0.3861], ["La", "2e", 0.2213, 0.25, 0.9621], ["Ni", "2e", 0.5395, 0.25, 0.7538], ["Pt", "2e", 0.7022, 0.25, 0.3105], ["N", "2e", 0.8397, 0.25, 0.8372]], "relaxed_in": "r²SCAN", "before_relaxation": {"source": "a calculated one from the Alexandria database", "space_group": "P2_1/m", "cell": {"a": 6.555, "b": 3.946, "c": 8.253, "beta": 107.85}, "sites": [["La", "2e", 0.1956, 0.25, 0.3854], ["La", "2e", 0.2204, 0.25, 0.9623], ["Ni", "2e", 0.5416, 0.25, 0.7532], ["Pt", "2e", 0.7062, 0.25, 0.312], ["N", "2e", 0.8425, 0.25, 0.839]]}}, "values": {"formation_energy_eV_per_atom": -1.044, "energy_above_hull_meV_per_atom": 95, "cohesive_energy_eV_per_atom": 5.64, "band_gap_eV": 0.0, "states_at_fermi_level_per_eV_per_atom": 0.54, "unenhanced_sommerfeld_coefficient_mJ_per_K2_per_mol_of_atoms": 1.28, "density_g_per_cm3": 8.99, "volume_Å3_per_atom": 20.15, "magnetic_order": "none", "formation_energy_with_spin_orbit_eV_per_atom": -1.032, "band_gap_with_spin_orbit_eV": 0.0, "states_at_fermi_level_with_spin_orbit_per_eV_per_atom": 0.55, "dimensions_of_bonding": 3, "is_polar": false, "nearest_neighbours_Å": {"Ni–N": 1.87, "La–N": 2.38, "Ni–Pt": 2.48}, "neighbours": {"La1": "2 N at 2.66 Å (96° apart), 3 Ni (2 at 3.07 and 1 at 3.16 Å), 3 Pt (1 at 3.08 and 2 at 3.09 Å) and 5 La (1 at 3.55, 2 at 3.83 and 2 at 3.94 Å) [1 more Pt at 3.55 Å]", "La2": "3 N (1 at 2.38 and 2 at 2.68 Å), 3 Ni (1 at 3.08 and 2 at 3.09 Å), 2 Pt at 3.14 Å and 9 La at 3.55 to 4.01 Å [1 more Pt at 3.54 Å]", "Ni": "1 N at 1.87 Å, 2 Pt at 2.48 Å and 6 La at 3.07 to 3.16 Å", "Pt": "2 Ni at 2.48 Å (105° apart) and 5 La (1 at 3.08, 2 at 3.09 and 2 at 3.14 Å)", "N": "1 Ni at 1.87 Å and 5 La (1 at 2.38, 2 at 2.66 and 2 at 2.68 Å) [NNiLa₅ octahedron, uneven bonds, angles 83 to 99°]"}, "shortest_distances_of_other_pairs_Å": {"Ni–Ni": 3.94, "Pt–Pt": 3.94}, "lowest_mixture_of_other_formulas": [{"formula": "La2NiN2", "space_group": "I4/mmm", "share_of_atoms": 0.5, "formation_energy_eV_per_atom": -1.252, "structure_is_from": "Alexandria"}, {"formula": "LaPt", "space_group": "Cmcm", "share_of_atoms": 0.35, "formation_energy_eV_per_atom": -1.273, "structure_is_from": "the Materials Project"}, {"formula": "LaNi4Pt", "space_group": "Cmmm", "share_of_atoms": 0.15, "formation_energy_eV_per_atom": -0.446, "structure_is_from": "the Materials Project"}], "energy_above_that_mixture_meV_per_atom": 95}, "notes_on_the_results": {"notes": ["Through its 2 N, La1 shares an edge with 1 La, and corners with 6 La (La–N–La 96 to 167°). Through its 3 N, La2 shares edges with 3 La, and corners with 6 La (La–N–La 95 to 167°). That count leaves out Ni and Pt.", "The formation energy is relative to double hcp La, ferromagnetic fcc Ni, fcc Pt and N₂ molecules.", "No lower state came from starting with parallel or opposed spins."]}, "run_times": {"relaxation_and_ground_state": ["The learned potential PET-OMat, first guess at the structure, which DFT may not use (10 atoms): 12 s on 4 vCPUs (AMD EPYC).", "Our DFT code, r²SCAN single point, 4 runs (10 atoms): from 15 s (168 k-points, light settings) to 17 s (144 k-points, light settings) on 4 vCPUs (Intel Xeon), summing to 65 s.", "Our DFT code, r²SCAN single point, 9 runs: from 13 s (10 atoms, 144 k-points, spin-polarised, light settings) to 62 s (20 atoms, 72 k-points, spin-polarised, light settings) on 16 vCPUs (Intel Xeon), summing to 3.8 min.", "Our DFT code, r²SCAN relaxation (10 atoms, 200 k-points, 6 steps): 20 s on 16 vCPUs (Intel Xeon).", "Our DFT code, r²SCAN single point with band energies (10 atoms, 200 k-points, bands at 318 k-points): 21 s on 16 vCPUs (Intel Xeon).", "Our DFT code, r²SCAN single point with density of states (10 atoms, 96 k-points, 768-point k-mesh for the density of states): 13 s on 16 vCPUs (Intel Xeon).", "Our DFT code, r²SCAN+SOC single point with density of states (10 atoms, 96 k-points, 768-point k-mesh for the density of states): 58 s on 16 vCPUs (Intel Xeon).", "Together these used 96 vCPU-minutes."]}}